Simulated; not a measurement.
{"formula": "PrCo2B2C", "space_group": "I4/mmm", "property": "surface energy and work function", "of": {"face": "(1 0 1)", "termination": "half a plane of Pr, with Co at 0.86 Å beneath it as cut"}, "method": {"name": "r²SCAN on a slab", "program": "our DFT code", "known_error": "In our r²SCAN tests on four faces of Fe and Ni, work functions were 0.25 to 1.0 eV too low, and Fe's mean surface energy matched measurement; other magnets' are untested."}, "notes": ["The slab was started in the crystal's magnetic order, and no other was tried at the face.", "The surface stress is rough: in our test on one face of a metal, it went from 0.8 to 1.9 N/m with the mesh and the thickness.", "The moments are sizes, for each element's outermost atoms, however deep those lie. Each is within a sphere whose radius is about 0.4 of its atom's shortest bond, so a change in that bond at the face changes the value by that alone.", "The cut leaves half of one plane on each side, and a face that ends in a whole plane can have very different values.", "The cut breaks 20.0 Pr–Co (3.16 Å), 10.0 Co–B (2.12 Å), 10.0 Co–Co (2.59 Å), 10.0 Pr–C (2.59 Å) and 10.0 Pr–Pr (3.66 Å) bonds per nm², besides 25.0 Pr–B (2.99 to 3.66 Å) contacts, for the two new faces together.", "The slab is bare and stoichiometric. A learned potential (PET-OMat) chose its cut and starting positions, from which r²SCAN relaxed it. A reconstruction may have been missed, and no other thickness was tried.", "The remaining notes are on the crystal's structure and ground state.", "Pr is calculated as trivalent, with its 4f electrons held in the core, so their moment and levels are left out. Its PAW file is pslibrary's, regenerated with an added f projector that was set by agreement with VASP.", "r²SCAN puts the magnetic metals Cr, Fe and Co too low in energy beside many of their compounds, so one that has been made can seem unstable, most of all where that element is among its competing phases.", "r²SCAN can give a metal moments that are too large, or that the real one lacks, and can choose the wrong order."], "caution": "Some of these results are doubtful; see the notes after them.", "values": {"surface_energy_J_per_m2": 1.88, "work_function_eV": 2.3, "tensile_surface_stress_averaged_over_directions_N_per_m": -0.1, "outer_atoms_move_out_from_slab_middle_A": {"Pr": -0.13}, "moment_within_spheres_of_topmost_atoms_μB": {"Co": 1.44}, "their_moment_within_spheres_in_the_crystal_μB": {"Co": 1.2}}, "structure": {"cell": {"a": 3.657, "c": 10.328}, "sites": [["Pr", "2a", 0, 0, 0], ["Co", "4d", 0, 0.5, 0.25], ["B", "4e", 0, 0, 0.3542], ["C", "2b", 0, 0, 0.5]], "relaxed_in": "r²SCAN", "starting_structure": "a calculated one from the Materials Project", "slab": {"atoms": 72, "thickness_A": 10.3, "surface_cell": {"a": 7.31, "b": 10.96, "gamma": 90.0}}}, "ground_state": {"method": "r²SCAN", "program": "our DFT code", "energy_above_hull_meV_per_atom": 86, "magnetic_order_without_4f_moments": "antiferromagnetic"}, "notes_on_the_results": {"notes": ["Another cut of this face, which the learned potential puts about as low or lower, wasn't calculated to the end or failed a check."]}, "run_times": {"this_property": ["The learned potential PET-OMat, first guess at the structure, which DFT may not use (12 atoms): 9 s on 4 vCPUs (Intel Xeon).", "The learned potential PET-OMat, screening and relaxations of candidate slabs, 3 runs (at most 96 atoms): from 60 s (1 face) to 4.4 min (12 faces) on 16 vCPUs, summing to 7.0 min.", "Our DFT code, r²SCAN relaxation in a fixed cell, 7 runs (spin-polarised, cell with vacuum): from 36 s (24 atoms, 100 k-points, 5 steps) to 9.1 min (48 atoms, 50 k-points, 8 steps) on 16 vCPUs (AMD EPYC), summing to 36 min.", "Our DFT code, r²SCAN single point, 11 runs (spin-polarised): from 21 s (12 atoms, 1,575 k-points) to 13 min (48 atoms, 120 k-points, cell with vacuum) on 16 vCPUs (AMD EPYC), summing to 30 min.", "Together these used 19 vCPU-hours.", "These runs were for 6 cuts of its faces together."]}}